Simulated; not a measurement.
{"formula": "Tl2InGaCl6", "space_group": "R-3", "property": "spin–orbit splittings at the band edges", "method": {"name": "r²SCAN with spin–orbit coupling", "program": "dft", "known_error": "In our tests on 11 semiconductors with no atom heavier than tellurium, r²SCAN's split-off energies were typically 5% under the measured ones (in Carrier and Wei, arXiv:cond-mat/0403409), while its gaps are usually too narrow, and its spin splittings have had only one test against measurement (Sakano et al., arXiv:1205.3005)."}, "notes": ["The bands, and so the gap, were made self-consistent with spin–orbit coupling, with no atom moved.", "The crystal has an inversion, which with time reversal keeps every level twofold, so no band's spins are split.", "Coordinates of k are in the reciprocal axes of the conventional cell.", "The remaining notes are on the crystal's structure and ground state.", "Without spin–orbit coupling, the gap in r²SCAN+rVV10 of a halide of Tl or Pb is typically about 10% too narrow."], "values": {"r²SCAN_gap_without_the_coupling_eV": 2.5, "r²SCAN_gap_with_the_coupling_eV": 2.49, "valence_top_at": "zone-boundary point k = (0, 0.5, 1)", "conduction_bottom_at": "zone-boundary point k = (0.5, 0, 0.5)", "valence_spin_splitting_meV": 0, "valence_spin_splitting_coefficient_α_eV_Å": 0, "conduction_spin_splitting_meV": 0, "conduction_spin_splitting_coefficient_α_eV_Å": 0}, "structure": {"cell": {"a": 7.676, "c": 16.687}, "sites": [["Tl", "6c", 0, 0, 0.2465], ["In", "3a", 0, 0, 0], ["Ga", "3b", 0, 0, 0.5], ["Cl", "18f", 0.0384, 0.4356, 0.7536]], "relaxed_in": "r²SCAN+rVV10", "starting_structure": "a calculated one from the Alexandria database"}, "ground_state": {"method": "r²SCAN+rVV10", "program": "dft", "energy_above_hull_meV_per_atom": 68, "magnetic_order": "none"}, "notes_on_the_results": {"notes": ["Without the coupling, neither edge is a threefold level that lies clear of the other bands, so no split-off energy is given.", "The remaining notes are on the crystal's structure and ground state.", "The crystal's relaxation began in space group R3 with 10 atoms in the primitive cell, and ended within 0.03 Å of the higher symmetry of space group R-3."]}, "run_times": {"this_property": ["r²SCAN single point, 2 runs (10 atoms): 7 s (50 k-points) and 13 s (162 k-points) on 4 vCPUs (Intel Xeon).", "r²SCAN single point with band energies, 2 runs (10 atoms, 50 k-points): 8 s (bands at 14 k-points) and 13 s (bands at 42 k-points) on 4 vCPUs (Intel Xeon).", "r²SCAN+SOC single point with band energies (10 atoms, 50 k-points, with a search for the band edges over many further k-points): 9 s on 16 vCPUs (Intel Xeon).", "Together these used 5.1 vCPU-minutes."]}}